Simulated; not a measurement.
{"formula": "EuV2O6", "space_group": "C2/m", "property": "magnetic moments under pressure", "method": {"name": "r²SCAN, from cells of slightly less and more volume with the shape and atoms relaxed, at 0 K", "program": "dft", "known_error": "In our tests of r²SCAN on three strongly magnetic metals, the net moment's fall with pressure was within 12% of the measured one in two of them, but three times too small in YFe₂, and in 29 crystals whose d ln m/d ln V was 1 or more, another meta-GGA found no magnetic order in half, and typically differed by a factor of two in the rest."}, "notes": ["The remaining notes are on the crystal's structure and ground state.", "r²SCAN can make the volume of a compound of divalent Eu 5% too small. It also binds trivalent Eu too weakly, by about 0.6 eV for each Eu atom beyond its usual error, in our test against measurement.", "r²SCAN can choose the wrong magnetic order in a metal."], "caution": "The crystal's structure or ground state is in some doubt; see the notes after the results.", "values": {"log_moment_slope_with_log_volume": -0.01, "hydrostatic_bulk_modulus_GPa": 21.3}, "structure": {"cell": {"a": 10.431, "b": 3.718, "c": 7.048, "beta": 104.35}, "sites": [["Eu", "2a", 0, 0, 0], ["V", "4i", 0.2388, 0, 0.6668], ["O", "4i", 0.0972, 0, 0.7248], ["O", "4i", 0.2361, 0, 0.3898], ["O", "4i", 0.3655, 0, 0.8769]], "relaxed_in": "r²SCAN", "starting_structure": "a guess, made by putting other elements into another crystal's structure, and relaxing or resizing it with learned potentials"}, "ground_state": {"method": "r²SCAN", "program": "dft", "energy_above_hull_meV_per_atom": 23, "magnetic_order": "ferromagnetic"}, "notes_on_the_results": {"notes": ["With 2% less and more volume (steps of 0.02 in ln V), and the shape and atoms relaxed, in the same magnetic order, the pressure changes by +0.51 and −0.34 GPa, which is a bulk modulus of 21.3 GPa. Each 1% of volume changes a by 0.66%, b by 0.04% and c by 0.19%, and the angles too.", "The integral of the spin density's size, which is 0.82 μB per atom, changes by +0.02% when squeezed and by −0.03% when stretched, so d ln m/d ln V is −0.01. The net moment doesn't change.", "The remaining notes are on the crystal's structure and ground state.", "Another structure of this formula, one built by analogy with a form of SrV₂O₆, in space group Pnma, lies 7 meV per atom below the crystal.", "Its Eu has a moment of about 6 μB, which marks it as trivalent, or nearly so. The real trivalent ion has no moment in its ground state, since its orbital moment, which is left out here, cancels its spin. r²SCAN also puts its one empty majority-spin 4f level at or just above the Fermi level, which closes any real gap or makes it far too narrow.", "r²SCAN puts europium's filled 4f states too high, which often closes a gap, and then makes its magnetic order unreliable. In that functional the crystal's electrons nearly fill whole bands, so the real one may well be a semiconductor."]}, "run_times": {"this_property": ["r²SCAN relaxation in a fixed cell, 7 runs (9 atoms, 784 k-points, spin-polarised): from 12 s (1 step) to 98 s (5 steps) on 16 vCPUs, summing to 8.5 min."]}}